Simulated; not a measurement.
{"formula": "Tb2Te3", "space_group": "Fddd", "property": "band gap under pressure", "method": {"name": "r²SCAN+rVV10, from cells of slightly less and more volume with the shape and atoms relaxed, at 0 K", "program": "our DFT code", "known_error": "In our tests of r²SCAN on nine mostly stiff crystals without moments, the gap's dE/d ln V was on average 1.0 eV from the measured one and its dE/dP 7 meV per GPa, though a soft crystal's error per GPa can be many times that; none of those tests used our PAW files with 4f in the core."}, "notes": ["With 4f held in the core, the band edges are those of the other electrons, and the real crystal may have a 4f level between them.", "The slopes leave out spin–orbit coupling, which can change them.", "The remaining notes are on the crystal's structure and ground state.", "Tb is calculated as trivalent, with its 4f electrons held in the core, so their moment and levels are left out. Its PAW file is pslibrary's, regenerated with an added f projector that was set by agreement with VASP.", "Without spin–orbit coupling, a narrow gap in r²SCAN+rVV10 of a compound of Sb, Te, Hg or Tl can be too wide as well as too narrow.", "With spin–orbit coupling a gap in r²SCAN+rVV10 is usually too narrow, so it needn't be nearer the real one than the gap without.", "The ground state's values with spin–orbit coupling are our DFT code's without it, plus the changes that VASP finds in r²SCAN, since our DFT code can't add it with our PAW files that hold 4f electrons in the core."], "caution": "The crystal's structure or ground state is in some doubt; see the notes after the results.", "values": {"gap_slope_with_pressure_meV_per_GPa": null, "gap_slope_with_log_volume_eV": null, "least_direct_gap_slope_with_log_volume_eV": 4.93, "hydrostatic_bulk_modulus_GPa": 35.6}, "structure": {"origin_choice": 2, "cell": {"a": 8.693, "b": 12.268, "c": 26.047}, "sites": [["Tb", "16g", 0.125, 0.125, 0.042], ["Tb", "16g", 0.125, 0.125, 0.3755], ["Te", "16e", 0.3776, 0.125, 0.125], ["Te", "32h", 0.1244, 0.3759, 0.2082]], "relaxed_in": "r²SCAN+rVV10", "starting_structure": "a calculated one from the Materials Project"}, "ground_state": {"method": "r²SCAN+rVV10", "program": "our DFT code", "energy_above_hull_meV_per_atom": 0, "band_gap_eV": 0.77, "band_gap_with_spin_orbit_eV": 0.46, "magnetic_order_without_4f_moments": "none"}, "notes_on_the_results": {"notes": ["With 2% less and more volume (steps of 0.02 in ln V), and the shape and atoms relaxed, the pressure changes by +0.74 and −0.68 GPa, which is a bulk modulus of 35.6 GPa. Each 1% of volume changes a by 0.41%, b by 0.30% and c by 0.29%.", "The r²SCAN+rVV10 gap changes by −99 meV when squeezed and by +89 meV when stretched. Those make no single slope, as the bottom of the conduction bands moves to another k-point when squeezed. The squeezed side alone gives a dE/d ln V of 4.95 eV and the stretched side 4.46, and neither counts as a result.", "The least direct gap changes by −101 meV when squeezed and by +96 meV when stretched, so its dE/d ln V is 4.93 eV and its dE/dP is −138.3 meV per GPa.", "The remaining notes are on the crystal's structure and ground state.", "Learned potentials relaxed some other structures of this formula and put them higher, and DFT didn't calculate them, so one may still be lower.", "The ground state's band edges weren't searched for again with spin–orbit coupling, so its gap with that may be too wide."]}, "run_times": {"this_property": ["Our DFT code, r²SCAN+rVV10 relaxation in a fixed cell, 6 runs (20 atoms, 75 k-points): from 16 s (1 step) to 51 s (4 steps) on 16 vCPUs, summing to 3.2 min.", "Our DFT code, r²SCAN+rVV10 single point with band energies, 3 runs (20 atoms, bands at 17 k-points): from 12 s (32 k-points) to 23 s (48 k-points) on 16 vCPUs, summing to 52 s.", "Together these used 65 vCPU-minutes."]}}